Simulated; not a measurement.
{"material": "amorphous Si₉₀H₁₀ at 2.267 g/cm³", "family": "covalent amorphous films", "design": {"base": "Si", "second": "H", "second_percent": 10, "third": null, "third_percent": 0, "fourth": null, "fourth_percent": 0, "packing": 99}, "nominal_atomic_percent": {"H": 10.0, "Si": 90.0}, "method": "One cell of this glass, which learned potentials quenched from the melt and DFT then relaxed. One cell's values scatter about the glass's. Springs hindered gas molecules from forming while it was hot, and where there is Si they also hinder any O from bonding to C or H. The density is an input. So fast a quench leaves far more dangling bonds than a real film has, and the composition may really crystallise or unmix. VASP then calculated the cells in r²SCAN+rVV10 at one k-point, without spin. A cell counts as relaxed if no force is over 0.15 eV/Å. A learned potential proposes how the ions follow a strain or a field, and directions in which it slides are pinned. That can leave one cell's modulus a fifth too high. The moduli are Voigt's averages, an upper bound. Neighbours are counted within 0.4 Å of the sum of their covalent radii but not across four-membered rings, and their means are over the atoms other than hydrogen. The mean bond length averages each kind of bond's median, and leaves out bonds to hydrogen. The formation energy is from the elements' crystals and molecules, whose runs had their own cutoff and k-meshes, with no correction. The electrons' responses are plain r²SCAN's. The spectrum is of independent electrons on a finer mesh, with the empty bands raised by HSE06's shift. The index is at 633 nm, from ε∞ in a finite field, with that spectrum's dispersion. A defect's absorption can pull a cell's index below √ε∞.", "check_against_measurements": {"summary": "Against measurements on deposited films, at their measured densities, this method's mean error, and its root-mean-square error in a change, were: Young's modulus 15% high and 31% (9 cases, and 4 with no value); index 31% high and 76% (10 cases, and 7 with no value); dielectric constant κ 4% low and 23% (13 cases, and 1 with no value). Over amorphous materials of all sorts, they were 1% high and 2% for 50 bond lengths, and 1% high and 13% for 53 coordination numbers. The index did no better than predicting no change. No formation energy or thermal conductivity was compared.", "properties": {"Young's modulus": {"bar": "missed, with an error in a change of 31%, against a bar of 22% and 143% for predicting no change", "least_change_taken_as_resolved": "37%"}, "dielectric constant κ": {"bar": "missed, with an error in a change of 23%, against a bar of 15% and 40% for predicting no change", "least_change_taken_as_resolved": "27%"}, "mean bond length": {"bar": "missed, with an error in a change of 2.7% among films, against a bar of 2% and 22% for predicting no change", "least_change_taken_as_resolved": "4%"}, "mean coordination number": {"bar": "missed, with an error in a change of 13% (15% among films), against a bar of 10% and 69% for predicting no change", "least_change_taken_as_resolved": "17%"}}, "failed": {"refractive index": "an error in a change of 76%, against a bar of 3.5% and 18% for predicting no change"}}, "atoms_in_the_cell": {"H": 12, "Si": 99}, "density_g_per_cm3": 2.267, "youngs_modulus_gpa": 99.12, "mean_coordination": 4.02, "mean_bond_length_angstrom": 2.338, "formation_energy_ev_per_atom": 0.252, "pressure_gpa": 2.851, "bulk_modulus_gpa": 69.186, "shear_modulus_gpa": 39.295, "hse06_gap_between_levels_at_gamma_ev": 0.359, "failures": ["It gave no response to a field. Its gap in r²SCAN is under 0.25 eV, which is too narrow for a finite field."], "structure_from_the_learned_potential": {"cubic_cell_side_angstrom": 12.694, "positions_angstrom": {"H": [[1.253, 3.3, 2.677], [2.744, 2.378, 1.633], [10.617, 11.72, 2.16], [12.63, 3.758, 4.475], [4.23, 10.665, 0.837], [8.745, 4.93, 5.174], [8.419, 0.693, 2.553], [9.245, 2.779, 3.052], [10.874, 0.879, 3.006], [11.441, 0.435, 0.051], [10.808, 2.163, 0.379], [2.995, 0.991, 12.341]], "Si": [[1.37, 8.086, 7.781], [4.005, 6.649, 10.082], [2.256, 10.436, 2.465], [6.713, 3.502, 1.135], [5.538, 1.555, 1.497], [7.232, 1.377, 6.699], [4.956, 1.25, 6.898], [11.267, 0.925, 4.438], [5.053, 11.282, 12.443], [10.6, 10.11, 8.986], [4.305, 10.171, 10.571], [1.766, 5.224, 6.923], [10.904, 12.077, 11.846], [10.387, 8.863, 1.187], [4.261, 12.285, 5.276], [4.439, 7.758, 0.648], [0.243, 10.685, 5.743], [6.666, 2.911, 5.005], [7.477, 6.702, 1.104], [12.268, 2.488, 7.322], [1.362, 9.898, 0.332], [11.261, 4.815, 1.771], [8.083, 3.306, 11.918], [8.461, 6.534, 11.616], [1.538, 1.448, 6.752], [3.573, 1.726, 2.674], [2.75, 3.334, 6.065], [10.838, 10.18, 6.623], [11.518, 3.094, 5.215], [1.06, 11.622, 9.349], [9.707, 8.173, 6.238], [11.801, 5.038, 12.134], [10.964, 6.994, 2.476], [7.25, 11.24, 0.551], [0.892, 4.409, 1.761], [11.168, 5.381, 9.005], [1.669, 6.521, 2.477], [6.187, 8.082, 5.531], [7.809, 11.925, 6.159], [6.234, 4.678, 6.531], [0.95, 8.062, 10.026], [4.293, 3.192, 4.305], [8.632, 2.013, 8.496], [6.258, 9.595, 3.807], [2.012, 10.062, 10.795], [10.657, 0.919, 7.998], [5.079, 4.993, 11.222], [8.453, 10.381, 9.876], [4.572, 5.244, 3.204], [3.305, 6.766, 7.812], [6.229, 6.008, 4.609], [0.356, 6.844, 6.039], [8.047, 9.006, 0.753], [10.665, 6.592, 10.908], [3.439, 7.154, 3.87], [7.58, 8.59, 11.113], [5.022, 10.676, 8.454], [1.29, 4.268, 12.044], [11.004, 6.397, 6.906], [7.643, 8.07, 7.334], [8.514, 9.463, 3.117], [0.734, 0.142, 4.978], [0.237, 9.797, 3.631], [10.672, 10.433, 2.909], [4.506, 3.471, 7.536], [11.532, 8.683, 10.547], [1.977, 6.398, 11.257], [0.102, 7.503, 3.784], [7.972, 3.547, 3.114], [4.475, 0.776, 12.332], [7.236, 4.999, 10.465], [4.455, 0.179, 8.815], [7.783, 1.418, 10.607], [1.908, 2.952, 10.13], [2.219, 0.846, 8.95], [8.074, 5.85, 3.221], [5.26, 8.242, 11.207], [11.769, 9.98, 12.45], [10.083, 12.311, 6.051], [10.244, 3.504, 0.09], [2.614, 12.507, 3.587], [0.484, 4.181, 8.638], [4.28, 8.971, 2.633], [3.956, 8.078, 6.009], [5.457, 1.434, 10.401], [9.362, 7.538, 4.036], [9.943, 4.556, 5.963], [1.628, 10.344, 7.472], [4.229, 3.334, 9.886], [6.348, 11.794, 4.357], [8.573, 12.083, 11.499], [5.364, 5.539, 0.925], [3.719, 10.366, 6.576], [7.53, 5.715, 8.208], [9.33, 4.218, 8.158], [7.097, 0.042, 2.349], [7.244, 10.363, 7.922], [11.519, 12.137, 9.606], [2.109, 7.664, 0.504]]}}, "structure_relaxed_by_dft": {"cubic_cell_side_angstrom": 12.694, "positions_angstrom": {"H": [[1.21, 3.272, 2.648], [2.794, 2.462, 1.652], [10.637, 11.762, 2.126], [12.626, 3.8, 4.468], [4.2, 10.689, 0.82], [8.685, 4.929, 5.249], [8.453, 0.682, 2.559], [9.281, 2.709, 3.062], [10.904, 0.897, 2.995], [11.498, 0.455, 0.033], [10.831, 2.16, 0.403], [3.011, 1.026, 12.337]], "Si": [[1.387, 8.076, 7.753], [4.035, 6.646, 10.062], [2.229, 10.469, 2.456], [6.742, 3.496, 1.143], [5.574, 1.544, 1.513], [7.217, 1.348, 6.708], [4.938, 1.275, 6.913], [11.27, 0.955, 4.434], [5.025, 11.303, 12.43], [10.592, 10.111, 8.986], [4.285, 10.167, 10.564], [1.765, 5.245, 6.891], [10.908, 12.112, 11.841], [10.333, 8.868, 1.185], [4.256, 12.31, 5.284], [4.38, 7.72, 0.656], [0.237, 10.682, 5.742], [6.701, 2.856, 4.98], [7.467, 6.662, 1.121], [12.272, 2.509, 7.325], [1.319, 9.894, 0.338], [11.232, 4.816, 1.797], [8.113, 3.301, 11.909], [8.434, 6.516, 11.626], [1.554, 1.461, 6.786], [3.597, 1.748, 2.674], [2.756, 3.347, 6.063], [10.84, 10.19, 6.629], [11.518, 3.13, 5.217], [1.05, 11.605, 9.345], [9.719, 8.171, 6.232], [11.83, 5.059, 12.153], [10.962, 7.02, 2.444], [7.229, 11.221, 0.568], [0.859, 4.414, 1.757], [11.157, 5.379, 9.023], [1.658, 6.522, 2.485], [6.192, 8.066, 5.483], [7.801, 11.892, 6.158], [6.285, 4.613, 6.546], [0.945, 8.033, 10.001], [4.324, 3.176, 4.321], [8.627, 1.986, 8.504], [6.22, 9.596, 3.753], [1.989, 10.043, 10.796], [10.663, 0.918, 7.975], [5.058, 4.986, 11.249], [8.453, 10.379, 9.89], [4.627, 5.232, 3.255], [3.351, 6.749, 7.794], [6.3, 5.96, 4.64], [0.341, 6.858, 6.016], [7.981, 8.977, 0.685], [10.642, 6.588, 10.932], [3.437, 7.121, 3.843], [7.554, 8.568, 11.077], [4.994, 10.659, 8.432], [1.303, 4.279, 12.046], [11.002, 6.396, 6.915], [7.633, 8.066, 7.319], [8.537, 9.52, 3.12], [0.733, 0.156, 5.016], [0.234, 9.809, 3.624], [10.674, 10.483, 2.889], [4.496, 3.516, 7.547], [11.53, 8.673, 10.54], [2.009, 6.4, 11.246], [0.08, 7.522, 3.759], [8.036, 3.521, 3.109], [4.491, 0.805, 12.347], [7.214, 4.972, 10.48], [4.458, 0.171, 8.814], [7.797, 1.395, 10.617], [1.921, 2.961, 10.116], [2.214, 0.838, 8.985], [8.125, 5.837, 3.267], [5.229, 8.244, 11.226], [11.726, 10.003, 12.445], [10.074, 12.317, 6.023], [10.275, 3.501, 0.097], [2.603, 12.538, 3.585], [0.502, 4.214, 8.628], [4.231, 8.956, 2.601], [3.948, 8.066, 5.97], [5.47, 1.43, 10.402], [9.381, 7.57, 4.02], [9.917, 4.551, 5.994], [1.638, 10.337, 7.462], [4.246, 3.337, 9.886], [6.339, 11.794, 4.355], [8.575, 12.067, 11.53], [5.376, 5.529, 0.964], [3.717, 10.358, 6.535], [7.526, 5.696, 8.231], [9.326, 4.195, 8.193], [7.126, 0.028, 2.359], [7.228, 10.365, 7.946], [11.512, 12.143, 9.594], [2.05, 7.665, 0.504]]}}, "run_times": ["melt and quenches on learned NEPs in LAMMPS, and an anneal on PET-MAD-S 1.6, 6 runs (105 to 111 atoms): 4,664 to 6,010 s each on 4 vCPUs (AMD EPYC).", "r²SCAN+rVV10 relaxation in VASP, 6 runs (105 to 111 atoms): 240 to 529 s each on 16 vCPUs (AMD EPYC).", "r²SCAN response to a field in VASP, 3 runs (105 to 106 atoms): 598 to 1,487 s each on 16 vCPUs (AMD EPYC, Intel Xeon).", "r²SCAN+rVV10 force constants in VASP, 3 runs (105 to 106 atoms): 420 to 460 s each on 16 vCPUs (AMD EPYC).", "r²SCAN+rVV10 elastic constants in VASP, 6 runs (105 to 111 atoms): 507 to 796 s each on 16 vCPUs (AMD EPYC).", "HSE06 levels in VASP, 4 runs (105 to 111 atoms): 67 to 106 s each on 16 vCPUs (AMD EPYC).", "r²SCAN optical spectrum in VASP, 4 runs (105 to 111 atoms): 235 to 373 s each on 16 vCPUs (AMD EPYC).", "r²SCAN response to a field in VASP, with no result: 66 s on 16 vCPUs (AMD EPYC)."]}